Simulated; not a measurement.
{"formula": "V4WPt5", "space_group": "P4/mmm", "property": "magnetocrystalline anisotropy and orbital moments", "method": {"name": "r²SCAN with spin–orbit coupling, in the projected form, by second variation, summed by tetrahedra", "program": "dft", "known_error": "On 20 ferromagnetic metals in our tests, given their measured structures and orders, it had the measured easy direction for 16 and the anisotropy constant within a factor of two for 10, but another order can reverse its sign. r²SCAN has no unique form for spins that can tilt. On 60 random magnets with small cells, in the DFT code but with smearing, older PAW data and coarser k-meshes, the spin–orbit part in its multicollinear form, which we trust less, differed from the projected form's by a median of 21%, and had the other sign for 6. In the projected form, second variation came within 10% of self-consistent runs for 56 of the 58 of those that had both."}, "notes": ["In the calculated order, spins are opposed in all of the V1–V1 pairs at 2.71 Å and in all of the V2–V2 pairs at 2.71 Å. An element's sites are numbered as they come in the structure. The real crystal's pattern can be another.", "With so heavy an element, second variation can be a third off a self-consistent result.", "The anisotropy is for 0 K, and includes the dipolar energy. We haven't tested the orbital moments against measurements."], "caution": "The crystal's structure or ground state is in some doubt; see the notes after the results.", "values": {"anisotropy_constant_MJ_per_m3": -1.78, "anisotropy_energy_meV_per_magnetic_atom": -0.4, "easy_plane_at_right_angles_to": "c", "direction_is_clear_of_the_k_point_error": true, "orbital_moments_μB": {"spins along c": {"V1": -0.01, "V2": 0.001, "W": -0.012}, "spins along a": {"V1": 0.022, "V2": 0.005, "W": -0.011}}}, "structure": {"cell": {"a": 2.713, "c": 19.697}, "sites": [["V", "2g", 0, 0, 0.2049], ["V", "2g", 0, 0, 0.4017], ["W", "1a", 0, 0, 0], ["Pt", "1d", 0.5, 0.5, 0.5], ["Pt", "2h", 0.5, 0.5, 0.103], ["Pt", "2h", 0.5, 0.5, 0.3047]], "relaxed_in": "r²SCAN", "starting_structure": "a calculated one from the Alexandria database"}, "ground_state": {"method": "r²SCAN", "program": "dft", "energy_above_hull_meV_per_atom": 47, "magnetic_order": "antiferromagnetic"}, "notes_on_the_results": {"notes": ["Spin–orbit coupling is added to the collinear state by second variation. In r²SCAN the spin moments within atomic spheres are V1 ±1.48, V2 ±1.07, W ±0.07 μB.", "The spins lie in the plane at right angles to c. Along c they cost 0.40 meV per magnetic atom more, so K = −1.78 MJ/m³, to within about 0.03 from the k-points and how they are summed.", "In meV per magnetic atom, the energy along a less that along c is made of −0.40 from spin–orbit coupling in second variation with smearing, −0.01 from removing the smearing and +0.01 from the dipolar fields between the atoms (without a sample's shape). Half the change in each element's spin–orbit energy is V +0.09, W −0.02, Pt −0.50. That splits what two elements cause together equally between them, and would add up to the first part if second order were exact.", "Orbital moments are means over a site's atoms, projected on orthogonalised (Löwdin) atomic orbitals, in second variation, and positive where parallel to the atom's spin.", "The dipolar part is summed over the spin density of the run without spin–orbit coupling. It leaves out each atom's field on itself, taking an atom to be all the points that lie nearest to it.", "In its projected form, r²SCAN sees the spin density only along the direction that is being tested, so a tilt of the spins away from that direction has no exchange field.", "The finest k-mesh has 1,296 points. The directions' energies are summed on it by tetrahedra, which have no smearing but converge more slowly with the k-mesh. The density, the spin and orbital moments and the elements' shares have a Gaussian smearing of 0.1 eV. The PAW data and the cutoff, of 627 eV, are the defaults of the DFT code.", "The remaining notes are on the crystal's structure and ground state.", "Only some starts reach its moments, and DFT often gives such a metal moments that the real one lacks, so this one's may not be real."]}, "run_times": {"this_property": ["r²SCAN single point (20 atoms, 162 k-points, spin-polarised): 71 s on 8 vCPUs (Intel Xeon).", "NumPy and SciPy, dipolar sum over the spin density: 16 s on 8 vCPUs (Intel Xeon).", "r²SCAN single point with force-theorem magnetic anisotropy, continued from the converged state, 2 runs (20 atoms, 162 k-points, spin-polarised): 4.7 min and 14 min (1,296-point k-mesh for the non-self-consistent bands) on 8 vCPUs (Intel Xeon).", "Together these used 2.7 vCPU-hours."]}}